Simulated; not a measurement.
{"formula": "CaGeSeO6", "space_group": "P312", "property": "spin–orbit splittings at the band edges", "method": {"name": "r²SCAN with spin–orbit coupling", "program": "dft", "known_error": "In our tests on 11 semiconductors with no atom heavier than tellurium, r²SCAN's split-off energies were typically 5% under the measured ones (in Carrier and Wei, arXiv:cond-mat/0403409), while its gaps are usually too narrow, and its spin splittings have had only one test against measurement (Sakano et al., arXiv:1205.3005)."}, "notes": ["The bands, and so the gap, were made self-consistent with spin–orbit coupling, with no atom moved.", "Coordinates of k are in the reciprocal axes of the conventional cell.", "The remaining notes are on the crystal's structure and ground state.", "The gap in r²SCAN is typically 20 to 30% too narrow, by our tests."], "structure": {"cell": {"a": 4.871, "c": 5.08}, "sites": [["Ca", "1a", 0, 0, 0], ["Ge", "1d", "1/3", "2/3", 0.5], ["Se", "1f", "2/3", "1/3", 0.5], ["O", "6l", 0.3824, 0.0131, 0.7028]], "relaxed_in": "r²SCAN", "starting_structure": "a calculated one from the Open Quantum Materials Database"}, "values": {"r²SCAN_gap_without_the_coupling_eV": 3.59, "r²SCAN_gap_with_the_coupling_eV": 3.59, "valence_top_at": "near k = (0.33, 0, 0)", "conduction_bottom_at": "Γ", "valence_spin_splitting_meV": 6, "conduction_spin_splitting_meV": 0, "conduction_spin_splitting_coefficient_α_eV_Å": "under 0.05"}, "ground_state": {"method": "r²SCAN", "program": "dft", "energy_above_hull_meV_per_atom": 84, "magnetic_order": "none"}, "notes_on_the_results": {"notes": ["Without the coupling, neither edge is a threefold level that lies clear of the other bands, so no split-off energy is given.", "Spins at the valence edge: the band's two branches lie 6.4 meV apart. The edge is a valley away from the k-points at which time reversal makes them meet, so it has no linear coefficient.", "Spins at the conduction edge: the band's two branches lie within 1 meV of each other. Near Γ they have no splitting that is linear in k, or one with a coefficient under 0.05 eV Å."]}, "run_times": {"this_property": ["r²SCAN+SOC single point with band energies (9 atoms, 5×5×5 k-mesh, with a search for the band edges over many further k-points): 15 s on 16 vCPUs (AMD EPYC)."]}}